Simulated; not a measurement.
{"formula": "LiCa2PaS5", "space_group": "Cmc2_1", "property": "electric field gradients and quadrupole couplings", "method": {"name": "r²SCAN+rVV10", "program": "dft", "known_error": "In our tests on 74 crystals, 83 quadrupole couplings of various elements lay typically 10% from the measured ones, and within 25% four times in five, though small ones can be far off."}, "notes": ["The gradients are for atoms at rest. Vzz is the tensor's principal value of largest size. A coupling is the size of eQVzz/h, for the isotope's tabulated quadrupole moment Q (Stone, IAEA, INDC(NDS)-0833, 2021). A site's number counts its element's sites in the structure's order. The gradients are calculated with harder PAW data than usual, which can change the gradients at elements other than Pa by about a tenth.", "Spin–orbit coupling is left out, which can move the gradients at and beside Pa. In our tests it moved some heavy elements' by next to nothing, and Bi's in Bi₂Se₃ by over half.", "The remaining notes are on the crystal's structure and ground state.", "Few compounds of Pa have been made, so a missing competing phase is likelier than usual.", "The gap in r²SCAN+rVV10 is typically 20 to 30% too narrow, by our tests.", "With spin–orbit coupling a gap in r²SCAN+rVV10 is usually too narrow, so it needn't be nearer the real one than the gap without."], "caution": "Some of these results are doubtful; see the notes after them.", "structure": {"cell": {"a": 4.035, "b": 16.022, "c": 13.695}, "sites": [["Li", "4a", 0, 0.09, 0], ["Ca", "4a", 0, 0.4205, 0.0342], ["Ca", "4a", 0, 0.4397, 0.7568], ["Pa", "4a", 0, 0.2665, 0.3779], ["S", "4a", 0, -0.0008, 0.1378], ["S", "4a", 0, 0.1042, 0.3919], ["S", "4a", 0, 0.2414, 0.0086], ["S", "4a", 0, 0.2499, 0.7526], ["S", "4a", 0, 0.4261, 0.4003]], "relaxed_in": "r²SCAN+rVV10", "starting_structure": "a calculated one from the Alexandria database"}, "values": {"sites": {"Li": {"Vzz_1e21_V_per_m2": -0.081, "asymmetry": 0.71, "isotope": "7Li", "quadrupole_coupling_size_MHz": 0.078, "highest_NQR_line_MHz": 0.042}, "Ca1": {"Vzz_1e21_V_per_m2": 3.28, "asymmetry": 0.01, "isotope": "43Ca", "quadrupole_coupling_size_MHz": 3.24, "highest_NQR_line_MHz": 0.694}, "Ca2": {"Vzz_1e21_V_per_m2": 2.75, "asymmetry": 0.14, "isotope": "43Ca", "quadrupole_coupling_size_MHz": 2.72, "highest_NQR_line_MHz": 0.581}, "Pa": {"Vzz_1e21_V_per_m2": 26.5, "asymmetry": 0.05, "Vzz_axis": "at 81° to its shortest bond (to S)"}, "S1": {"Vzz_1e21_V_per_m2": -0.72, "asymmetry": 0.1, "isotope": "33S", "quadrupole_coupling_size_MHz": 1.21, "highest_NQR_line_MHz": 0.605}, "S2": {"Vzz_1e21_V_per_m2": -1.2, "asymmetry": 0.43, "isotope": "33S", "quadrupole_coupling_size_MHz": 2.01, "highest_NQR_line_MHz": 1.04}, "S3": {"Vzz_1e21_V_per_m2": -0.81, "asymmetry": 0.24, "isotope": "33S", "quadrupole_coupling_size_MHz": 1.37, "highest_NQR_line_MHz": 0.69}, "S4": {"Vzz_1e21_V_per_m2": -0.86, "asymmetry": 0.83, "isotope": "33S", "quadrupole_coupling_size_MHz": 1.45, "highest_NQR_line_MHz": 0.803}, "S5": {"Vzz_1e21_V_per_m2": 1.08, "asymmetry": 0.8, "isotope": "33S", "quadrupole_coupling_size_MHz": 1.82, "highest_NQR_line_MHz": 1.0}}}, "ground_state": {"method": "r²SCAN+rVV10", "program": "dft", "energy_above_hull_meV_per_atom": 83, "magnetic_order": "none"}, "notes_on_the_results": {"notes": ["Among the atoms of Pa, Vzz lies along 2 different directions.", "Where the asymmetry is near 1, Vzz's sign and axis say little."]}, "run_times": {"this_property": ["r²SCAN+rVV10 single point with electric field gradients (18 atoms, 96 k-points, 800 eV cutoff): 85 s on 16 vCPUs (Intel Xeon)."]}}